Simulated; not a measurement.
{"formula": "In3AsP2", "space_group": "Cc", "property": "point defect", "of": {"defect": "As vacancy"}, "method": {"name": "HSE06 supercell at one k-point, with the atoms held where r²SCAN+rVV10 left them after a search in PBEsol, and corrected for its size", "program": "VASP 6.6.1, with our DFT code for the band gap and the permittivities, and pydefect 0.10.1 for the correction", "known_error": "This sort of defect wasn't checked systematically, but donors' levels deeper than 0.1 eV were 0.3 eV from measured ones on average, and anion vacancies' 0.5 eV."}, "notes": ["Charges from +1 to −3 were calculated, in a supercell of 48 atoms whose images lie 11.1 Å apart. There, at one mean-value k-point, away from Γ, VASP relaxed 15 defect structures with PBEsol, and then, with r²SCAN+rVV10, the best at each charge that the defect held. A relaxation stops, often at its first step in the second functional, once it is predicted to gain under 4 meV more in the first or 8 meV in the second, and that gain is counted. One that runs out of steps may have up to 50 meV left. The size correction (after Kumagai and Oba) uses a static permittivity of 13.4."], "caution": "The crystal's structure or ground state is in some doubt; see the notes after the results.", "structure": {"cell": {"a": 7.286, "b": 12.624, "c": 7.284, "beta": 109.45}, "sites": [["In", "4a", 0, 0.083, 0], ["In", "4a", 0.0097, 0.2459, 0.5008], ["In", "4a", 0.0118, 0.4124, 0.0086], ["As", "4a", 0.3821, 0.0842, 0.1275], ["P", "4a", 0.3819, 0.2517, 0.6285], ["P", "4a", 0.3825, 0.417, 0.1282]], "relaxed_in": "r²SCAN+rVV10", "starting_structure": "a calculated one from the Alexandria database"}, "values": {"host_band_gap_eV": 1.07, "stable_charges": [1, -1], "further_charges_may_be_stable": true, "transition_levels": [{"charges": "+1/-1", "above_valence_band_eV": 0.83, "below_conduction_band_eV": 0.24}]}, "ground_state": {"method": "r²SCAN+rVV10", "program": "our DFT code", "energy_above_hull_meV_per_atom": 2, "magnetic_order": "none"}, "notes_on_the_results": {"notes": ["VASP then ran HSE06 on four of the defect's structures and on the perfect cell, with the atoms held. Those are the states that were stable in r²SCAN or might become so, and the hybrid hasn't tested any other charge. The valence-band top is the perfect cell's highest level, moved by r²SCAN's step from its k-point to the true top, and the gap of 1.1 eV is HSE06's by our DFT code.", "As the Fermi level rises through the gap, the defect's charge goes from +1 to −1. (+1/−1) lies 0.83 eV above the valence-band top and 0.24 eV below the conduction-band bottom. It takes more than one electron at once, but there the charge 0 lies 0.09 eV higher, so near that a negative U isn't shown.", "Counting from the valence-band top, the study from r²SCAN+rVV10's energies, in the same gap, has (+1/−1) at 0.69 eV.", "At a charge of −1, its 4 nearest In (at first 2.62 Å away) move about 0.4 Å inwards. At a charge of +1, its 4 nearest In (at first 2.62 Å away) move by up to 0.4 Å outwards and 0.5 Å inwards.", "The remaining notes are on the crystal's structure and ground state.", "At its size, the gap in r²SCAN+rVV10 is typically 20 to 40% too narrow, by our tests, and can be under half the real one."]}, "run_times": {"this_property": ["Our DFT code, r²SCAN single point, 2 runs (12 atoms): 7 s (36 k-points) and 27 s (5×5×5 k-mesh) on 4 vCPUs.", "Our DFT code, r²SCAN single point with band energies, 2 runs (12 atoms): 12 s (4×4×4 k-mesh, bands at 4 k-points) and 39 s (80 k-points, bands at 129 k-points) on 4 vCPUs.", "Our DFT code, r²SCAN single point with band energies (12 atoms, 80 k-points, bands at 5 k-points): 8 s on 16 vCPUs (Intel Xeon).", "Our DFT code, HSE06 single point (12 atoms, 60 k-points): 3.5 min on 16 vCPUs (Intel Xeon).", "Our DFT code, r²SCAN DFPT Γ-point phonons, permittivity and Born charges with their ground state (12 atoms, 5×5×5 k-mesh, further k-points of its own for the field's response): 2.0 min on 16 vCPUs (AMD EPYC).", "pydefect, finite-size charge corrections, 19 runs: 2 to 4 s each on 4 vCPUs, summing to 50 s.", "Its runs, timed or not, include those on the perfect crystal, and the semilocal search for the defect's structures."]}}